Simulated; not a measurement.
{"material": "amorphous SiO₂/largely crystalline HfO₂ with an oxide layer of 75% Sc and 25% Gd", "family": "dipole layers between amorphous silica and largely crystalline hafnia", "design": {"dopant": "Sc", "codopant": "Gd", "share": 25}, "added_cations_1e14_per_cm2": {"Gd": 1.81, "Sc": 5.44}, "method": "Learned potentials made this structure. NEP89 quenched the two films, and PET-MAD relaxed them, and then, with every mass set to 25 u, melted the middle of the stack at 5000 K, held it at 3200 K for 4.5 ps, cooled it to 1400 K in 9 ps and then to 100 K, and relaxed it. r²SCAN in VASP at 420 eV (PAW, Γ point, dipole correction) then relaxed it for up to 12 steps, towards 0.12 eV/Å. Atoms tagged 0 stayed where the potentials put them, and those tagged 2 moved as one body. A threshold shift is the vacuum step of a blank, which is the same stack with a layer of HfO₂, less this stack's. The learned potential is poor for open 4f shells, so it melted Y in place of Gd, and only the DFT relaxation tells the two apart. There Gd is trivalent, with its 4f electrons held in the core, so their levels are left out of the gap. Our DFT code has no PAW file of Eu, Gd or Yb with 4f in the core, so VASP calculated these cells. The undoped ones are our DFT code's.", "check_against_measurements": "This method missed its check: for six elements, differences between mean shifts were 0.32 V off, where 0.25 was allowed and predicting no change gives 0.44. That supports a large change's direction, and not its size. The other quantities are unchecked. Measured with Gd alone, in other stacks: about −0.35 V from a cap of unknown dose, though +0.11 V without the gate's silicon overlayer (Caraveo-Frescas et al., Applied Physics Letters, 2012). Measured with Sc alone, in other stacks: −0.05 V for a whole film of its oxide, with fixed charge taken out (Adachi et al., ECS Transactions 11(4), 157, 2007).", "limits": "There is no silicon channel, gate metal or fixed charge, and the layer was put at the interface by hand. The potentials have no explicit long-range electrostatics. PET-MAD's energies favour large dipoles more than r²SCAN's do, so it probably exaggerates differences between layers. The slab's free faces can set its gap. The melt's height is fixed by an assumed volume for each oxide, which the added thickness mostly repeats.", "note": "This is one small glass. Its step scatters from glass to glass by 0.6 to 1.2 V, depending on the layer, so only the mean of many is a prediction. A state's shares are of its weight inside VASP's PAW spheres, and another division would give other shares.", "zero_of_the_shifts": "The blank only adds HfO₂ to HfO₂, which should shift nothing, yet its vacuum step lies 0.26 ± 0.05 V from that of the stack with no layer, for an unknown cause. So the zero of these shifts is unsure by about that much, and those from the blank were mostly more negative than the measured ones.", "threshold_shift_of_all_cells_V": {"mean": -0.302, "standard_error": 0.073, "cells": 128, "mean_from_the_stack_with_no_layer": -0.037}, "r2SCAN": {"vacuum_step_hafnia_less_silica_eV": -0.952, "slab_gap_eV": 3.478, "highest_filled_state_shares": {"Si": 0.02, "O": 0.97, "Hf": 0.0, "Sc": 0.0, "Gd": 0.01}, "lowest_empty_state_shares": {"Si": 0.0, "O": 0.25, "Hf": 0.66, "Sc": 0.09, "Gd": 0.0}, "threshold_shift_V": 0.555, "largest_force_left_eV_per_angstrom": 0.231, "dopants": {"Gd": {"effective_coordination_number": 4.74, "oxygen_bond_angstrom": 2.241, "share_of_its_oxygens_on_Si": 0.73, "share_of_its_oxygens_on_Hf": 0.64}, "Sc": {"effective_coordination_number": 5.3, "oxygen_bond_angstrom": 2.107, "share_of_its_oxygens_on_Si": 0.4, "share_of_its_oxygens_on_Hf": 0.72}}, "Si_O_Si_bridges": 39, "oxygens_on_one_Si": 19, "O_O_bonds": 0}, "structure_from_the_learned_potentials": {"cell_angstrom": [10.5, 10.5, 30.0], "elements": "Si O O Si Si Si Si O O Si Si O Si O O O O O O Si O O Si O O O O Si O Si O Si O O O O O O Si O O O Si O Si O Si Si O Si O Si Si O O Si O O O O O O O Si O Si O O O O O O O O O O Hf O O O O O O Hf Hf O Hf Hf Hf Hf O Hf O O Hf Hf Hf O O O O O O Hf Hf O O O O O O O Hf O O Hf O O O O O Hf O Hf O O O O O O O Hf O Hf O Hf Hf O O O Hf O Hf Hf O O O Sc Sc Sc O Gd O O O Sc Gd O Sc Sc O O O O", "tags": "11100111110010101000110110011010100010101011100001110010100110110111010111121121121111111211121121112122112111212211122121112212122112112111221111111111111111111111", "positions_angstrom": [[5.638, 9.67, 18.023], [3.476, 4.715, 10.64], [2.45, 8.598, 11.431], [3.596, 3.694, 6.721], [5.059, 10.08, 8.541], [7.663, 2.331, 12.428], [2.68, 3.088, 13.712], [0.192, 5.989, 17.787], [2.321, 4.635, 13.895], [1.727, 9.742, 12.284], [6.963, 6.134, 8.308], [6.933, 4.547, 8.599], [9.297, 10.257, 11.229], [4.485, 0.013, 5.33], [5.122, 0.912, 11.692], [4.47, 0.942, 7.844], [6.701, 9.777, 14.008], [0.477, 1.61, 7.988], [4.698, 9.013, 7.393], [1.615, 8.083, 7.18], [3.647, 2.797, 12.5], [10.479, 6.071, 9.36], [4.222, 6.594, 6.674], [2.402, 0.627, 11.849], [9.131, 4.055, 10.058], [10.227, 4.294, 7.33], [6.672, 10.283, 8.707], [4.084, 8.628, 11.101], [4.404, 0.495, 14.315], [5.058, 1.201, 6.327], [1.859, 9.512, 13.872], [3.952, 9.093, 5.929], [9.985, 0.022, 9.812], [4.401, 7.62, 5.393], [2.312, 8.982, 5.97], [0.42, 6.954, 7.107], [4.747, 5.951, 13.524], [8.428, 6.353, 7.606], [3.034, 3.674, 9.566], [5.656, 6.439, 7.416], [4.554, 7.202, 10.688], [4.059, 3.789, 8.268], [5.579, 0.197, 13.149], [3.342, 2.128, 10.013], [7.734, 3.455, 9.565], [4.502, 2.638, 5.877], [7.608, 0.792, 7.808], [0.862, 3.185, 7.805], [8.03, 2.126, 8.68], [7.892, 7.373, 11.118], [0.311, 8.529, 18.325], [10.043, 5.262, 10.684], [9.959, 5.845, 7.846], [2.048, 3.235, 6.704], [8.358, 8.936, 11.156], [10.395, 0.1, 8.241], [7.128, 6.938, 9.722], [1.39, 3.783, 9.231], [3.802, 5.15, 6.072], [4.293, 9.704, 9.89], [4.904, 9.164, 12.453], [8.996, 0.065, 7.379], [2.33, 7.982, 16.678], [3.667, 1.546, 11.45], [0.916, 9.347, 7.98], [7.829, 6.146, 15.984], [7.004, 3.181, 11.082], [6.852, 6.978, 12.259], [6.688, 1.162, 6.492], [1.294, 2.28, 14.02], [2.917, 7.122, 7.588], [9.144, 6.403, 11.46], [3.318, 7.929, 21.08], [9.098, 5.112, 19.902], [7.05, 9.018, 17.544], [6.574, 0.305, 24.67], [8.377, 2.899, 15.472], [0.969, 2.038, 18.09], [8.504, 6.082, 23.03], [9.124, 7.557, 20.898], [4.195, 8.031, 14.897], [9.768, 4.041, 22.288], [3.12, 6.34, 19.092], [2.79, 1.552, 19.134], [1.656, 2.512, 16.199], [6.635, 3.0, 19.779], [0.28, 7.357, 16.317], [7.436, 4.739, 18.946], [10.421, 2.402, 21.257], [5.101, 5.882, 23.539], [6.752, 8.137, 20.318], [5.453, 2.134, 21.537], [6.818, 1.928, 16.523], [3.414, 9.473, 23.498], [4.965, 7.137, 20.106], [10.13, 5.905, 21.66], [7.44, 7.66, 22.323], [4.596, 8.575, 18.654], [6.523, 1.743, 13.462], [6.069, 0.45, 18.914], [6.486, 4.883, 24.513], [5.555, 5.498, 19.051], [0.206, 7.582, 22.794], [5.334, 9.924, 23.479], [2.336, 8.227, 18.599], [3.649, 3.407, 19.925], [7.248, 2.748, 22.58], [5.894, 6.276, 21.743], [3.874, 0.904, 20.684], [3.812, 2.274, 17.498], [1.826, 2.545, 22.414], [1.31, 6.631, 14.789], [2.578, 0.616, 22.242], [5.899, 7.952, 23.65], [10.321, 3.448, 15.9], [7.7, 1.604, 18.545], [1.245, 0.948, 20.497], [6.219, 0.337, 21.862], [4.46, 4.168, 22.516], [2.401, 10.196, 18.554], [3.347, 6.613, 24.041], [2.684, 4.096, 21.576], [7.88, 6.338, 17.644], [0.042, 4.143, 18.35], [8.382, 9.339, 22.941], [9.726, 0.873, 22.385], [0.979, 3.916, 20.164], [8.738, 2.469, 24.619], [8.939, 0.983, 14.909], [1.674, 5.708, 22.007], [4.294, 1.359, 23.066], [3.357, 6.208, 14.906], [8.564, 3.319, 13.401], [8.016, 0.997, 23.5], [4.788, 10.276, 16.73], [9.988, 9.357, 21.79], [8.14, 4.124, 23.714], [9.846, 9.01, 15.497], [9.278, 9.865, 19.96], [8.916, 0.393, 17.492], [2.297, 7.74, 22.797], [1.292, 9.672, 22.546], [4.948, 1.636, 15.932], [3.752, 4.694, 18.155], [3.483, 2.827, 15.131], [0.064, 9.982, 12.281], [1.951, 4.196, 17.419], [0.077, 0.17, 18.598], [3.148, 9.556, 15.435], [5.893, 7.777, 13.816], [8.495, 3.482, 17.736], [0.104, 4.932, 13.865], [1.595, 0.504, 16.013], [8.496, 1.068, 11.769], [7.296, 4.66, 15.609], [8.402, 8.279, 19.06], [5.217, 5.415, 11.522], [7.166, 7.471, 15.338], [0.22, 0.162, 14.562], [7.994, 9.732, 15.706], [4.265, 5.355, 16.414], [0.501, 4.734, 11.813], [9.362, 6.164, 15.382], [9.324, 2.023, 19.69]]}, "structure_after_r2SCAN": {"cell_angstrom": [10.5, 10.5, 30.0], "elements": "Si O O Si Si Si Si O O Si Si O Si O O O O O O Si O O Si O O O O Si O Si O Si O O O O O O Si O O O Si O Si O Si Si O Si O Si Si O O Si O O O O O O O Si O Si O O O O O O O O O O Hf O O O O O O Hf Hf O Hf Hf Hf Hf O Hf O O Hf Hf Hf O O O O O O Hf Hf O O O O O O O Hf O O Hf O O O O O Hf O Hf O O O O O O O Hf O Hf O Hf Hf O O O Hf O Hf Hf O O O Sc Sc Sc O Gd O O O Sc Gd O Sc Sc O O O O", "tags": "11100111110010101000110110011010100010101011100001110010100110110111010111121121121111111211121121112122112111212211122121112212122112112111221111111111111111111111", "positions_angstrom": [[5.112, 9.67, 18.136], [3.446, 4.688, 10.652], [2.31, 8.678, 11.373], [3.596, 3.694, 6.721], [5.059, 10.08, 8.541], [7.536, 2.314, 12.39], [2.38, 3.171, 13.764], [-0.207, 5.916, 17.857], [2.146, 4.742, 13.845], [1.544, 9.751, 12.287], [6.963, 6.134, 8.308], [6.933, 4.547, 8.599], [9.171, 10.262, 11.175], [4.485, 0.013, 5.33], [4.892, 0.952, 11.787], [4.47, 0.942, 7.844], [6.43, 9.818, 14.129], [0.477, 1.61, 7.988], [4.698, 9.013, 7.393], [1.615, 8.083, 7.18], [3.359, 2.806, 12.584], [10.43, 6.078, 9.379], [4.222, 6.594, 6.674], [2.157, 0.679, 11.897], [9.076, 4.059, 10.08], [10.227, 4.294, 7.33], [6.672, 10.283, 8.707], [3.961, 8.667, 11.124], [4.177, 0.586, 14.395], [5.058, 1.201, 6.327], [1.613, 9.453, 13.866], [3.952, 9.093, 5.929], [9.946, 0.024, 9.804], [4.401, 7.62, 5.393], [2.312, 8.982, 5.97], [0.42, 6.954, 7.107], [4.624, 5.958, 13.619], [8.428, 6.353, 7.606], [3.022, 3.66, 9.561], [5.656, 6.439, 7.416], [4.435, 7.222, 10.785], [4.059, 3.789, 8.268], [5.357, 0.266, 13.25], [3.252, 2.115, 10.038], [7.696, 3.447, 9.561], [4.502, 2.638, 5.877], [7.608, 0.792, 7.808], [0.862, 3.185, 7.805], [8.03, 2.126, 8.68], [7.761, 7.398, 11.144], [-0.201, 8.474, 18.52], [9.952, 5.29, 10.704], [9.959, 5.845, 7.846], [2.048, 3.235, 6.704], [8.222, 8.958, 11.088], [10.395, 0.1, 8.241], [7.031, 6.921, 9.74], [1.39, 3.783, 9.231], [3.802, 5.15, 6.072], [4.306, 9.694, 9.898], [4.677, 9.214, 12.533], [8.996, 0.065, 7.379], [1.883, 8.16, 16.869], [3.447, 1.582, 11.519], [0.916, 9.347, 7.98], [7.528, 6.143, 15.978], [6.918, 3.161, 11.043], [6.736, 7.081, 12.318], [6.688, 1.162, 6.492], [0.894, 2.539, 14.05], [2.917, 7.122, 7.588], [9.007, 6.411, 11.467], [2.617, 7.91, 21.086], [8.66, 5.04, 19.931], [6.485, 8.935, 17.676], [5.911, 0.277, 24.719], [7.974, 2.866, 15.441], [0.325, 1.951, 18.03], [7.841, 6.054, 23.079], [8.473, 7.511, 20.982], [3.911, 7.994, 15.011], [9.105, 4.013, 22.337], [2.637, 6.35, 19.091], [2.059, 1.738, 19.235], [1.189, 2.469, 16.215], [6.119, 3.03, 19.752], [-0.033, 7.317, 16.452], [6.968, 4.739, 18.977], [9.775, 2.364, 21.331], [4.439, 5.854, 23.588], [6.144, 8.105, 20.416], [4.761, 2.109, 21.58], [6.357, 1.94, 16.503], [2.752, 9.445, 23.547], [4.376, 7.105, 20.146], [9.458, 5.898, 21.759], [6.778, 7.632, 22.372], [4.039, 8.648, 18.824], [6.409, 1.746, 13.436], [5.565, 0.478, 18.968], [5.823, 4.855, 24.562], [5.091, 5.534, 19.103], [-0.457, 7.555, 22.842], [4.671, 9.896, 23.528], [1.826, 8.356, 18.805], [3.186, 3.431, 20.045], [6.585, 2.72, 22.629], [5.21, 6.267, 21.807], [3.186, 0.957, 20.732], [3.242, 2.168, 17.626], [1.163, 2.517, 22.463], [1.102, 6.57, 15.029], [1.915, 0.589, 22.291], [5.237, 7.924, 23.699], [9.87, 3.47, 16.008], [7.154, 1.632, 18.56], [0.559, 0.887, 20.592], [5.557, 0.309, 21.911], [3.797, 4.141, 22.565], [1.782, 10.306, 18.706], [2.685, 6.585, 24.09], [2.034, 4.069, 21.638], [7.47, 6.264, 17.648], [-0.461, 4.069, 18.326], [7.72, 9.311, 22.99], [9.064, 0.845, 22.434], [0.547, 3.618, 20.13], [8.076, 2.441, 24.668], [8.666, 0.966, 15.012], [1.012, 5.68, 22.056], [3.632, 1.331, 23.115], [3.156, 6.153, 14.948], [8.392, 3.297, 13.403], [7.353, 0.97, 23.549], [4.3, 10.245, 16.82], [9.329, 9.331, 21.861], [7.478, 4.096, 23.764], [9.521, 8.978, 15.632], [8.638, 9.83, 20.049], [8.332, 0.304, 17.583], [1.635, 7.713, 22.846], [0.63, 9.644, 22.595], [4.459, 1.621, 16.104], [3.288, 4.692, 18.257], [3.06, 2.823, 15.228], [-0.127, 9.947, 12.276], [1.513, 4.061, 17.566], [-0.488, 0.136, 18.737], [2.786, 9.487, 15.525], [5.639, 7.816, 13.864], [7.983, 3.474, 17.757], [-0.149, 4.909, 13.906], [1.26, 0.512, 15.924], [8.375, 1.063, 11.729], [7.018, 4.676, 15.499], [7.833, 8.238, 19.119], [5.142, 5.422, 11.608], [6.902, 7.526, 15.408], [-0.152, -0.009, 14.566], [7.628, 9.721, 15.848], [3.88, 5.224, 16.5], [0.395, 4.777, 11.846], [9.077, 6.202, 15.428], [8.754, 1.975, 19.725]]}, "run_times": ["melt and quench of 2 cells with the learned potential PET-MAD, 64 runs (164 atoms): 2,049 to 6,253 s each on 4 vCPUs (AMD EPYC, Intel Xeon).", "r²SCAN relaxation in VASP, 128 runs (164 atoms): 1,185 to 4,456 s each on 16 vCPUs (AMD EPYC, Intel Xeon).", "HSE06 single point in VASP, 4 runs (164 atoms): 1,251 to 1,996 s each on 16 vCPUs (AMD EPYC, Intel Xeon)."]}